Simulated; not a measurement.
{"formula": "Rb2AgVBr6", "space_group": "C2/m", "property": "relaxed structure and formation energy", "method": {"name": "r²SCAN+U+rVV10 (U = 1 eV on V)", "program": "dft", "known_error": "On oxides and halides with a U in our tests, it missed measured formation enthalpies by 0.03 eV per atom and volumes by 2% on average. Its competing phases and elements may have used any of our builds. Put on one zero, their energies agreed within 0.13 meV per atom in nine of ten, but about one magnetic run in fifty ended in another state."}, "notes": ["A learned potential took the relaxation's first steps, and DFT finished it. No distortion of lower symmetry was looked for, except any that an order of spins or orbitals brings, so the crystal may be unstable against one.", "The hull is built from a list of measured and predicted phases of these elements, in the same method. Most of those were relaxed by a learned potential and then loosely by DFT, which in a few left the potential's cell as it was.", "The energies of the metals with a U, and of O₂, F₂ and Cl₂, each have a shift that is fitted to measured formation enthalpies.", "A label such as Br1 counts that element's sites, in the structure's order.", "The formation energy is relative to bcc Rb, fcc Ag, V's fitted energy and solid Br₂.", "Our list of phases has no other structure of this formula, so none was compared.", "Its gap is called direct or indirect in the zone of the magnetic cell, which is twice as large as the crystal's primitive cell and folds its bands.", "In our tests on five chlorides and bromides, the gap in r²SCAN with a U was up to 1.5 eV too narrow.", "r²SCAN+U+rVV10 can choose the wrong magnetic order, or give one to a crystal that really has none.", "With a U, an order of the d orbitals can distort a crystal far more than it really does."], "caution": "Some of these results are doubtful; see the notes after them.", "values": {"formation_energy_eV_per_atom": -1.325, "energy_above_hull_meV_per_atom": 12, "band_gap_eV": 0.9, "gap_is_direct": true, "least_direct_gap_eV": 0.9, "density_g_per_cm3": 4.36, "volume_Å3_per_atom": 30.82, "magnetic_order": "antiferromagnetic", "kind_of_order_is_decided_in_this_method": false, "net_moment_μB_per_formula_unit": 0.0, "dimensions_of_bonding": 3, "is_polar": false, "nearest_neighbours_Å": {"V–Br": 2.56, "Ag–Br": 2.77, "Rb–Br": 3.49}, "neighbours": {"Rb": "9 Br at 3.49 to 3.69 Å", "Ag": "6 Br (2 at 2.77 and 4 at 2.86 Å) [AgBr₆ octahedron, angles 78 to 102°]", "V": "6 Br (4 at 2.56 and 2 at 2.60 Å) [VBr₆ octahedron]", "Br1": "1 V at 2.60 Å, 1 Ag at 2.77 Å (V–Br–Ag 78°) and 3 Rb (1 at 3.49 and 2 at 3.69 Å)", "Br2": "1 V at 2.56 Å, 1 Ag at 2.86 Å (V–Br–Ag 77°) and 3 Rb (1 at 3.49, 1 at 3.64 and 1 at 3.67 Å)"}, "shortest_distances_of_other_pairs_Å": {"Ag–V": 3.39}, "lowest_mixture_of_other_formulas": [{"formula": "Rb3V2Br9", "space_group": "P6_3/mmc", "share_of_atoms": 0.7, "formation_energy_eV_per_atom": -1.499, "structure_is_from": "the Materials Project"}, {"formula": "AgBr", "space_group": "Fm-3m", "share_of_atoms": 0.15, "formation_energy_eV_per_atom": -0.436, "structure_is_from": "the Materials Project"}, {"formula": "Rb2AgBr3", "space_group": "Pnma", "share_of_atoms": 0.15, "formation_energy_eV_per_atom": -1.481, "structure_is_from": "the Materials Project"}], "energy_above_that_mixture_meV_per_atom": 12}, "structure": {"cell": {"a": 12.519, "b": 7.359, "c": 6.788, "beta": 99.75}, "sites": [["Rb", "4i", 0.3316, 0, 0.2529], ["Ag", "2a", 0, 0, 0], ["V", "2c", 0, 0, 0.5], ["Br", "4i", 0.1681, 0, 0.783], ["Br", "8j", 0.0869, 0.246, 0.3133]], "relaxed_in": "r²SCAN+U+rVV10 (U = 1 eV on V)", "before_relaxation": {"source": "a calculated one, made by putting other elements into a structure from the Materials Project or the Crystallography Open Database and relaxing it with the learned potential PET-OMat", "space_group": "P-3m1", "cell": {"a": 7.647, "c": 6.826}, "sites": [["Rb", "2d", "1/3", "2/3", 0.2982], ["Ag", "1a", 0, 0, 0], ["V", "1b", 0, 0, 0.5], ["Br", "6i", 0.1597, 0.8403, 0.7168]]}}, "notes_on_the_results": {"notes": ["The lowest orders that were compared lie within 1 meV per magnetic atom of each other, so in this method the crystal would order only below about 10 K, if at all, unless other pairs of spins couple more strongly.", "The crystal's relaxation began in space group P-3m1 with 10 atoms in the primitive cell, and didn't keep that symmetry.", "Through its 6 Br, Ag shares faces with 2 V. Through its 6 Br, V shares faces with 2 Ag. That count leaves out Rb.", "The magnetic order is undecided, since the lowest states are too close to rank with confidence.", "Occupations of the d shells' natural orbitals, out of 1 for each spin, with U = 1 eV on V: V, majority 1.00 × 2, 0.35, 0.28, 0.15 and minority 0.25, 0.22, 0.08, 0.06 × 2.", "The electrons with a U may settle in several states, and this is the lowest that a search found in this cell. The orbitals with a U have less symmetry than the starting structure, and the atoms were free to follow."]}, "run_times": {"relaxation_and_ground_state": ["r²SCAN+U+rVV10 single point (10 atoms, 36 k-points, spin-polarised): 73 s on 4 vCPUs (Intel Xeon).", "r²SCAN+U+rVV10 search for the lowest filling of the orbitals, 3 runs (spin-polarised, light settings): from 78 s (20 atoms, 4 k-points) to 3.0 min (10 atoms, 9 k-points) on 4 vCPUs (Intel Xeon), summing to 6.9 min.", "r²SCAN+U+rVV10 single point, 8 runs (10 atoms): from 16 s (72 k-points, light settings) to 34 s (36 k-points, spin-polarised) on 4 vCPUs (Intel Xeon), summing to 3.3 min.", "r²SCAN+U+rVV10 single point, 19 runs (spin-polarised): from 7 s (20 atoms, 15 k-points, light settings) to 53 s (20 atoms, 72 k-points, light settings) on 16 vCPUs, summing to 7.0 min.", "r²SCAN+U+rVV10 relaxation, 3 runs (10 atoms, spin-polarised): from 18 s (72 k-points, 2 steps) to 59 s (80 k-points, 8 steps) on 16 vCPUs (Intel Xeon), summing to 1.8 min.", "r²SCAN+U+rVV10 single point with band energies, 2 runs (20 atoms, 72 k-points, spin-polarised): 50 s (bands at 26 k-points) and 82 s (bands at 74 k-points) on 16 vCPUs (Intel Xeon).", "Together these used 3.7 vCPU-hours."]}}